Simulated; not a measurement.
{"formula": "Bi2Te3", "space_group": "R-3m", "property": "the optical frequencies, with the atoms that move in each", "method": {"name": "lattice dynamics at Γ, starting from the crystal as relaxed in AM05", "program": "VASP 6.6.1", "run_in": "AM05", "as_run": ["VASP calculated the vibrations at Γ from displacements in AM05, for the relaxed crystal."], "in_general": "The harmonic frequencies at the zone centre of the primitive cell are calculated in the ground state's own method and magnetic order, for a metal or an insulator. They leave out the longitudinal shift, anharmonicity and the rest of the zone, so they can't show that a crystal is stable. Against 15 or more crystals' measurements, r²SCAN's and HSE06's highest frequency was typically 2 or 3% off, more if soft. Our DFT code gives the force constants, or VASP the forces on displaced atoms, from which our own scripts take them. The scripts impose the crystal's symmetry and the acoustic sum rule, and find the modes."}, "notes": ["VASP calculated the vibrations at Γ from displacements in AM05, for the relaxed crystal."], "caution": "Some of these results are doubtful; see the notes after them.", "values": {"lowest_optical_vibration_at_Γ_in_cm⁻¹": 37, "highest_vibration_at_Γ_without_the_longitudinal_shift_in_cm⁻¹": 145}, "structure": {"cell": {"a": 4.368, "c": 45.776}, "sites": [["Bi", "6c", 0, 0, 0.3777], ["Te", "3a", 0, 0, 0], ["Te", "6c", 0, 0, 0.2516]], "relaxed_in": "AM05", "starting_structure": "a measured one from the Crystallography Open Database"}, "notes_on_the_results": {"notes": ["Optical vibrations at Γ in cm⁻¹, each with the element that has the largest share of its kinetic energy: 37 (×2, 68% Bi), 54 (53% Bi), 72 (×2, 57% Te), 101 (×2, 96% Te), 107 (×2, 68% Te), 114 (100% Te), 142 (52% Te), 145 (53% Te). In a polar crystal these are the transverse frequencies.", "Each element's frequency in cm⁻¹, if one of its atoms moved in every primitive cell, all in step, with the other atoms held, as a root mean square over sites and directions: Bi 77 and Te 93. The root mean square of all the frequencies at Γ, with the three acoustic ones as zero, is 87 cm⁻¹."], "on_the_method": {"caveats": ["Its layers, chains or molecules are all but unbound in this functional, so its volume probably depends on where the relaxation stopped."]}}, "run_times": {"this_calculation": ["VASP, AM05 forces in one displaced cell for Γ phonons, 10 runs (5 atoms): from 7.1 min (98 k-points) to 25 min (432 k-points) on 16 vCPUs, summing to 2.6 h."]}}